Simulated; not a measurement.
{"formula": "Zr3AuAl3Si2", "space_group": "P-62m", "property": "plasma frequency and Fermi velocity", "method": {"name": "r²SCAN", "program": "The DFT code and BoltzTraP2 26.3.1", "known_error": "In our tests on 28 metals, its plasma frequencies missed the measured ones by 13% in the median and were mostly too high, most of all in the magnets Fe and FeSn, at 1.7 and 2.6 times the measured."}, "notes": ["BoltzTraP2 interpolated the bands from 312 irreducible k-points. The sums over the Fermi surface are at 300 K, without spin–orbit coupling. The plasma frequency is Drude's, unscreened. All electrons are taken to have one mean free path λ, which isn't calculated. Correlations that make electrons heavier are left out."], "values": {"plasma_frequency_eV": 2.04, "rms_fermi_velocity_1e5_m_per_s": 2.13, "resistivity_times_mean_free_path_1e-16_ohm_m2": 31.6, "lowest_plasma_frequency_eV": 1.98, "highest_plasma_frequency_eV": 2.14, "resistivity_times_mean_free_path_along_best_axis_1e-16_ohm_m2": 25.2, "resistivity_times_mean_free_path_along_worst_axis_1e-16_ohm_m2": 36.2}, "structure": {"cell": {"a": 6.87, "c": 3.821}, "sites": [["Zr", "3f", 0.4048, 0, 0], ["Au", "1a", 0, 0, 0], ["Al", "3g", 0.7399, 0, 0.5], ["Si", "2d", "1/3", "2/3", 0.5]], "relaxed_in": "r²SCAN", "starting_structure": "a calculated one from the Alexandria database"}, "ground_state": {"method": "r²SCAN", "program": "dft", "energy_above_hull_meV_per_atom": 96, "magnetic_order": "none"}, "notes_on_the_results": {"notes": ["The plasma frequency is 1.98 eV in the ab plane and 2.14 along c, with a root mean square of 2.04. On their own k-mesh, these sums have 0.60 states per eV and atom at the Fermi level.", "The resistivity times λ is 36.2 × 10⁻¹⁶ Ω m² in the ab plane and 25.2 along c, with a harmonic mean of 31.6."]}, "run_times": {"this_property": ["r²SCAN single point with band energies, 2 runs (9 atoms, 360 k-points): 13 s (bands at 56 k-points) and 15 s (bands at 126 k-points) on 4 vCPUs (AMD EPYC).", "r²SCAN single point with band energies, 3 runs (9 atoms, 360 k-points): from 14 s (bands at 312 k-points) to 32 s (bands at 320 k-points) on 16 vCPUs (Intel Xeon), summing to 62 s.", "BoltzTraP2, band interpolation and Boltzmann transport, 3 runs (9 atoms, 5 bands): from 5 s (56 irreducible k-points) to 6 s (312 irreducible k-points) on 4 vCPUs (AMD EPYC), summing to 16 s.", "Together these used 19 vCPU-minutes."]}}